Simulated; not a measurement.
{"formula": "Ba2LaPtO6", "space_group": "Fm-3m", "property": "magnetic ordering temperature, exchange couplings and magnons", "method": {"name": "r²SCAN linear response, with a classical Monte Carlo", "program": "The DFT code and UppASD 6.0.2"}, "notes": ["These values belong to the calculated collinear order, which may well not be the real one, and another order would have others.", "The spins are turned slightly, with all the electrons free to relax, and the energy is mapped on E = −Σ J e·e over pairs of unit vectors, so a positive J favours parallel spins.", "The Curie–Weiss temperature is much rougher than an ordering temperature, and can have the wrong sign where couplings compete.", "A coupling's neighbours are the number of such pairs that an atom of its first site has, on average.", "The values leave out spin–orbit coupling.", "The remaining notes are on the crystal's structure and ground state.", "Without a U, r²SCAN can turn an insulating oxide or halide with moments into a metal.", "The magnetic orders were compared without spin–orbit coupling, which is strong on Pt, and can change which is lowest.", "r²SCAN can give a metal moments that are too large, or that the real one lacks, and can choose the wrong order."], "caution": "Some of these results are doubtful; see the notes after them.", "structure": {"cell": {"a": 8.588}, "sites": [["Ba", "8c", 0.25, 0.25, 0.25], ["La", "4a", 0, 0, 0], ["Pt", "4b", 0.5, 0.5, 0.5], ["O", "24e", 0.2703, 0, 0]], "relaxed_in": "r²SCAN", "starting_structure": "a calculated one from the Open Quantum Materials Database"}, "values": {"curie_temperature_K": 161, "mean_field_temperature_K": 214, "curie_weiss_temperature_K": 214, "model_keeps_the_order": true, "magnon_bandwidth_meV": 156, "spin_wave_stiffness_meV_Å2": 499, "exchange_stiffness_pJ_per_m": 1.3, "mean_spins_with_what_they_induce_μB": {"Pt": 1.0}, "chief_couplings": [{"pair": "Pt–Pt", "distance_Å": 6.07, "neighbours": 12, "J_meV": 5.14}, {"pair": "Pt–Pt", "distance_Å": 8.59, "neighbours": 6, "J_meV": 0.14}, {"pair": "Pt–Pt", "distance_Å": 10.52, "neighbours": 24, "J_meV": -0.28}]}, "ground_state": {"method": "r²SCAN", "program": "dft", "energy_above_hull_meV_per_atom": 0, "magnetic_order": "ferromagnetic"}, "notes_on_the_results": {"notes": ["An oxide or a halide without a gap is often a false metal, whose couplings can be far from the real crystal's.", "In this calculation it is a metal.", "All of one atom's couplings add up to: Pt +55.4 meV. The model fades them out between 12 and 24 Å, and each sum is of the faded ones, though the chief couplings are given whole.", "In the model this order is stable against every small turn, so no spiral, canting or other order lies lower.", "Moments this small change their size as they turn, which the model leaves out, so the temperatures may be wrong by a factor of two or more.", "The magnons are from linear spin-wave theory without anisotropy. The higher magnons would be broadened by the electrons' spin flips. The model holds these small moments at a fixed size, so its magnons may be far off.", "The response is on a k-mesh of 512 points, with a smearing of 0.1 eV.", "A metal's distant couplings converge slowly. In our test on 142 metals of up to 16 atoms, by the force theorem, a k-mesh 1.5 times as fine, with the couplings faded out by 36 Å, changed the mean-field temperature by a median 1%. It changed those stiffnesses and magnon speeds that we would give as values by a median 3%, and one in ten by over 14%, and it reversed the order's stability against small turns in 9 of the metals.", "The remaining notes are on the crystal's structure and ground state.", "The Pt ions lie on a symmetry axis and, by a rough count from the net moment, may have their d level partly filled. Uniform strains that split it led to no clearly lower state, but no run started from a Jahn–Teller distortion that alternates from ion to ion. So r²SCAN could have missed a gap that needs such a distortion, or an order of the orbitals or charges.", "Spin–orbit coupling takes the ground state's largest spin moment from 0.36 to 0.18 μB."]}, "run_times": {"this_property": ["r²SCAN single point (10 atoms, 5×5×5 k-mesh, spin-polarised, light settings): 8 s on 4 vCPUs (AMD EPYC).", "r²SCAN single point with exchange couplings (10 atoms, 8×8×8 k-mesh, spin-polarised): 4.3 min on 4 vCPUs (Intel Xeon).", "UppASD, classical Heisenberg Monte Carlo temperature scan with the model's ground state and spin waves (1 spin and 184 couplings per cell, supercells of some thousands of spins): 3.3 min on 2 vCPUs (AMD EPYC).", "Together these used 24 vCPU-minutes."]}}